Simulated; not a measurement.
{"material": "amorphous Hf₄₀Ba₃₄La₂₆ oxide", "nominal_atomic_percent": {"Ba": 13.44, "Hf": 15.81, "La": 10.28, "O": 60.47}, "how_its_cells_were_made": "The learned potential PET-MAD-S 1.6 cooled 6 melts of about 98 atoms (starting temperature 4500 K) at 98 to 99 K/ps, with its pressure corrected to DFT's, to 45% of their starting temperature, and then to 300 K in a few ps. VASP, in r²SCAN+rVV10 without spin, then relaxed each glass's atoms and volume at 0 K. Springs kept the hot anions from pairing. So fast a quench leaves more disorder than a real glass has, and the composition may really crystallise or unmix.", "cell": "Number 2 of 6. One cell's values scatter about the glass's.", "atoms_in_the_cell": {"Ba": 14, "Hf": 16, "La": 10, "O": 61}, "structure": {"method": "A learned potential's quench, last relaxed in r²SCAN+rVV10 by our DFT code.", "cubic_cell_side_angstrom": 11.992, "positions_angstrom": {"Ba": [[6.51, 10.11, 2.01], [9.17, 4.22, 5.99], [10.1, 4.1, 1.82], [9.35, 7.99, 11.85], [2.22, 11.26, 7.68], [4.52, 2.05, 9.16], [6.53, 10.71, 9.49], [8.35, 1.89, 8.74], [2.93, 9.95, 3.35], [0.44, 1.49, 11.08], [8.17, 1.17, 3.62], [2.76, 2.63, 5.29], [10.48, 7.96, 6.56], [2.19, 4.84, 8.69]], "Hf": [[9.53, 11.75, 0.5], [5.41, 4.98, 6.61], [1.84, 4.05, 1.51], [0.39, 4.87, 4.35], [7.22, 5.06, 0.01], [4.77, 8.57, 6.42], [0.74, 10.07, 0.55], [11.83, 2.19, 7.42], [5.38, 0.35, 5.94], [5.77, 3.55, 3.21], [3.45, 10.55, 11.38], [6.86, 2.0, 0.09], [1.25, 8.23, 9.17], [1.79, 7.5, 6.06], [10.36, 11.89, 6.16], [7.56, 9.63, 5.62]], "La": [[3.62, 6.2, 3.21], [10.73, 9.19, 3.22], [0.18, 0.76, 3.35], [3.59, 1.19, 1.69], [10.62, 5.43, 9.45], [4.41, 7.24, 11.85], [0.98, 6.81, 0.27], [10.3, 10.38, 9.32], [7.14, 6.63, 3.27], [7.36, 6.92, 8.83]], "O": [[0.08, 9.51, 8.04], [1.91, 11.74, 0.38], [2.44, 8.88, 0.81], [0.55, 3.26, 3.05], [3.52, 3.68, 2.89], [0.53, 8.46, 4.95], [5.94, 3.67, 11.3], [9.44, 1.58, 5.98], [6.85, 11.2, 4.65], [4.45, 11.14, 1.13], [9.2, 10.33, 6.78], [2.82, 8.53, 7.53], [9.34, 6.18, 7.8], [1.36, 2.28, 8.62], [6.52, 0.54, 7.46], [6.45, 1.09, 10.43], [2.02, 5.63, 5.34], [11.19, 10.83, 11.52], [0.49, 10.59, 2.49], [11.65, 7.53, 10.27], [10.55, 3.35, 8.41], [7.73, 0.39, 1.13], [8.76, 5.58, 10.59], [10.34, 11.38, 4.22], [0.27, 4.54, 0.21], [7.73, 3.8, 3.66], [5.8, 2.09, 1.82], [3.45, 7.91, 4.96], [5.51, 1.98, 4.64], [6.0, 5.05, 1.81], [1.69, 9.77, 10.45], [8.38, 3.27, 0.22], [10.84, 0.47, 8.16], [7.01, 4.42, 7.49], [4.97, 9.31, 11.03], [5.23, 7.7, 2.17], [3.77, 11.71, 9.85], [9.14, 10.04, 1.5], [11.58, 8.42, 1.17], [3.79, 1.05, 6.83], [10.62, 5.61, 4.34], [2.32, 2.55, 0.34], [5.17, 6.74, 7.42], [6.58, 9.1, 7.33], [2.42, 6.91, 10.26], [0.15, 3.56, 5.96], [1.22, 5.81, 2.71], [6.13, 8.34, 4.89], [3.97, 3.94, 7.31], [2.47, 0.54, 3.56], [8.43, 6.17, 1.42], [2.98, 5.61, 0.88], [8.58, 8.8, 9.55], [8.76, 8.48, 4.47], [10.64, 1.15, 1.44], [0.73, 6.73, 7.7], [4.39, 10.5, 5.99], [0.27, 0.69, 5.92], [9.01, 11.97, 10.57], [6.39, 6.58, 10.96], [5.4, 5.17, 4.59]]}}, "density": {"method": "The volume that VASP's r²SCAN+rVV10 gave after the learned potential's quench.", "known_error": "It was 4% from the measured density (root mean square) in 45 oxide glasses and dense films.", "g_per_cm3": 6.88}, "thermal_conductivity": {"method": "Calculated by the harmonic theory of Allen and Feldman, in r²SCAN+rVV10 without spin, by our plane-wave PAW DFT code. That relaxed the cell's atoms again at its volume, to 0.003 eV/Å, and found its force constants by perturbation theory, at 500 eV and Γ. They were interpolated to 4×4×4 wavevectors, with the long-ranged forces of the Born charges. A mode's diffusivity sums its couplings to the others by the heat flux, and we gave that sum's delta function a Gaussian's standard deviation of 0.8 meV, which is four spacings of the lower half of the modes. The modes have Bose–Einstein statistics, and the structure is frozen at every temperature. Anharmonicity, the long free paths of sound waves, any electrons' heat and a film's interfaces are left out.", "known_error": "It usually reads low, and it failed its check on films. For about 55 bulk oxide glasses at room temperature, it gave a median 0.8 of the measured value, and 0.65 to 1.1 for eight in ten. About a quarter of those were measured as diffusivities, which we multiplied by our own heat capacities. For 19 oxide and nitride films the median was 0.8 too, but that range was 0.5 to 1.6, and it predicted the changes between one laboratory's films no better than assuming none. In–Zn and In–Ga–Zn oxides read 0.45 to 0.75, and no oxide of Hf or Zr could be checked. Other temperatures are nearly unchecked, and the cold values can be much lower still, as Si₃N₄'s was at 100 K.", "at_300_k_w_per_m_k": 0.595, "along_x_y_and_z_at_300_k_w_per_m_k": [0.585, 0.623, 0.576], "by_temperature_w_per_m_k": {"100 K": 0.348, "150 K": 0.446, "200 K": 0.515, "250 K": 0.562, "300 K": 0.595, "400 K": 0.634, "500 K": 0.655, "600 K": 0.667}}, "dielectric_response": {"method": "Perturbation theory in r²SCAN+rVV10 by our DFT code, on a shifted 2×2×2 mesh, with the ions' part from the harmonic modes at Γ. One soft mode can dominate that part in a cell.", "known_error": "These weren't themselves checked against measurements. In 356 oxide cells both constants were a median 2% above those of a method in VASP, whose static constant erred by about 25% against measured oxides. That one was 1.6 to 1.8 times too high for five of nine films with much La or Zr, and only 0.4 to 0.6 of the four highest measured constants, those of Nb₂O₅, SrTa₂O₆, LaLuO₃ and a bismuth borate.", "electronic_dielectric_constant": 3.84, "static_dielectric_constant": 18.7, "mean_born_charges_e": {"Ba": 2.74, "Hf": 4.41, "La": 4.04, "O": -2.45}}, "run_times": ["r²SCAN+rVV10 relaxation, perturbation theory with a field and Allen–Feldman sums in our DFT code (101 atoms): 886 s on 16 vCPUs (AMD EPYC)."]}